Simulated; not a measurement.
{"formula": "C10H20N2O8", "space_group": "Pc", "property": "refractive index and optical absorption", "method": {"name": "r²SCAN+rVV10 by independent particles, moved to HSE06's gap, without excitons, local fields, phonons or spin–orbit coupling", "program": "dft", "known_error": "In our tests on three crystals of molecules or rare-gas atoms the refractive index was 6 to 9% too high, partly because their relaxed cells are denser than the measured ones."}, "notes": ["The onsets rest on HSE06's gap, which is too narrow in such crystals, and leave out excitons, which lower a real edge and so take back much of that error, or reverse it. In our two tests, that gap lay 0.3 and 0.4 eV above the measured edge of absorption.", "The remaining notes are on the crystal's structure and ground state.", "In a crystal of molecules, the gap in r²SCAN+rVV10 was typically 35 to 45% narrower than by G₀W₀ in our tests."], "values": {"refractive_index_at_long_wavelengths": 1.59, "electronic_permittivity": 2.52, "refractive_index_at_589_nm": 1.6, "refractive_index_at_589_nm_by_polarisation": {"along c": 1.55, "along b": 1.62, "perpendicular to the bc plane": 1.63}, "birefringence_at_long_wavelengths": 0.072, "birefringence_at_589_nm": 0.076, "abbe_number": 68, "onset_of_direct_absorption_at_1_per_μm_eV": 6.83, "onset_above_band_gap_eV": 0.3, "onset_of_direct_absorption_at_10_per_μm_eV": 7.49, "direct_absorption_at_589_nm_per_μm": 0, "efficiency_of_an_ideal_solar_cell_0.5_μm_thick_by_direct_absorption_percent": 0.0}, "structure": {"cell": {"a": 8.987, "b": 6.738, "c": 11.376, "beta": 114.3}, "sites": [["C", "2a", 0, -0.0005, 0], ["C", "2a", 0.049, 0.2806, 0.1567], ["C", "2a", 0.1986, 0.2071, 0.2715], ["C", "2a", 0.393, 0.2636, 0.675], ["C", "2a", 0.4873, 0.1051, 0.6403], ["C", "2a", 0.5599, 0.4769, 0.1359], ["C", "2a", 0.6551, 0.3646, 0.602], ["C", "2a", 0.7704, 0.2197, 0.985], ["C", "2a", 0.8993, 0.1815, 0.4403], ["C", "2a", 0.9275, 0.1193, 0.0792], ["H", "2a", -0.0114, 0.3873, 0.1956], ["H", "2a", 0.004, 0.0955, 0.9241], ["H", "2a", 0.0912, 0.3637, 0.0939], ["H", "2a", 0.1246, 0.0444, 0.5613], ["H", "2a", 0.2273, 0.4426, 0.8757], ["H", "2a", 0.2207, 0.2139, 0.8856], ["H", "2a", 0.2856, 0.3124, 0.591], ["H", "2a", 0.3554, 0.2064, 0.7482], ["H", "2a", 0.4077, 0.0196, 0.0928], ["H", "2a", 0.4309, 0.4555, 0.2536], ["H", "2a", 0.4561, 0.4227, 0.0517], ["H", "2a", 0.4567, 0.2232, 0.4614], ["H", "2a", 0.5903, 0.0502, 0.7255], ["H", "2a", 0.6025, 0.4027, 0.8125], ["H", "2a", 0.6183, 0.0708, 0.5305], ["H", "2a", 0.6393, 0.3523, 0.1829], ["H", "2a", 0.6931, 0.4187, 0.5285], ["H", "2a", 0.7623, 0.3178, 0.6863], ["H", "2a", 0.9185, 0.464, 0.4293], ["H", "2a", 0.9941, 0.0412, 0.7296], ["O", "2a", 0.1954, 0.3361, 0.9184], ["O", "2a", 0.2054, 0.033, 0.3116], ["O", "2a", 0.3119, 0.3342, 0.3243], ["O", "2a", 0.6357, 0.1733, 0.983], ["O", "2a", 0.7509, 0.1814, 0.385], ["O", "2a", 0.7894, 0.3511, 0.9115], ["O", "2a", 0.8875, 0.0065, 0.6619], ["O", "2a", 0.9898, 0.3434, 0.4557], ["N", "2a", 0.4976, 0.4406, 0.7284], ["N", "2a", 0.5527, 0.1853, 0.5494]], "relaxed_in": "r²SCAN+rVV10", "starting_structure": "a measured one from the Crystallography Open Database"}, "ground_state": {"method": "r²SCAN+rVV10", "program": "dft", "energy_above_hull_meV_per_atom": 127, "magnetic_order": "none"}, "notes_on_the_results": {"notes": ["Every transition is moved up by 1.30 eV, which makes the least direct gap 6.53 eV, as in HSE06. That is also its band gap.", "The transition across r²SCAN+rVV10's least direct gap, at Γ, is forbidden or nearly so: its Kane energy 2|p|²/m is under 0.01 eV. The first transition at that point whose mean Kane energy is 1 eV or more lies 1.53 eV higher.", "Direct absorption that is under 1 per μm, but can still matter in a thick piece, begins at the least direct gap of 6.53 eV.", "Some polarisation reaches 1 per μm at 6.65 eV, and at 6.89 eV all of them do, a spread of 0.24 eV. The first polarisation lies at 37° from c and the last at 10° from a, 88° apart. In between, the strongest absorption falls back to 0.76 per μm, at 6.81 eV.", "Up to 14 eV, the mean ε₂, smoothed by 0.1 eV, has peaks of 3.0 at 8.3 eV, 1.1 at 9.0 eV and 1.5 at 10.4 eV."]}, "run_times": {"this_property": ["HSE06 single point with band energies (80 atoms, 12 k-points, bands at 6 k-points): 72 s on 16 vCPUs (Intel Xeon).", "r²SCAN+rVV10 single point with independent-particle optics (80 atoms, 36 k-points, 18-point k-mesh for the optics, 287 bands, k·p interpolation between the k-points): 91 s on 16 vCPUs (Intel Xeon).", "r²SCAN+rVV10 single point with independent-particle optics (80 atoms, 36 k-points, 1 k-point for the optics, 120 empty bands): 39 s on 16 vCPUs (AMD EPYC).", "Together these used 54 vCPU-minutes."]}}